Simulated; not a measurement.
{"formula": "Nb4VSi3", "space_group": "I4/mcm", "property": "electric field gradients and quadrupole couplings", "method": {"name": "r²SCAN", "program": "dft", "known_error": "In our tests on 74 crystals, none a known magnet or with a U, 83 quadrupole couplings lay typically 10% from the measured ones, but small ones can be far off, and in four salts with nearly degenerate d orbitals Fe's Mössbauer splittings were mostly 1.6 to 3 times too large."}, "notes": ["The gradients are for atoms at rest. Vzz is the tensor's principal value of largest size. A coupling is the size of eQVzz/h, for the isotope's tabulated quadrupole moment Q (Stone, IAEA, INDC(NDS)-0833, 2021). A site's number counts its element's sites in the structure's order.", "The gradients are those of the magnetic state, whose order, uneven filling of the orbitals or slight distortion can give a site a gradient or an asymmetry that the structure's symmetry forbids. Where it makes a site's atoms differ, the largest is given. An NQR line leaves out the hyperfine field of that order, which would split it."], "caution": "Some of these results are doubtful; see the notes after them.", "structure": {"cell": {"a": 9.955, "c": 4.945}, "sites": [["Nb", "16k", 0.0791, 0.2202, 0], ["V", "4b", 0, 0.5, 0.25], ["Si", "4a", 0, 0, 0.25], ["Si", "8h", 0.1567, 0.6567, 0]], "relaxed_in": "r²SCAN", "starting_structure": "a calculated one from the Alexandria database"}, "values": {"sites": {"Nb": {"Vzz_1e21_V_per_m2": -1.56, "asymmetry": 0.78, "Vzz_axis": "along c", "isotope": "93Nb", "quadrupole_coupling_size_MHz": 12.1, "highest_NQR_line_MHz": 1.91}, "V": {"Vzz_1e21_V_per_m2": -4.29, "asymmetry": 0.0, "isotope": "51V", "quadrupole_coupling_size_MHz": 5.39, "highest_NQR_line_MHz": 1.16}, "Si1": {"Vzz_1e21_V_per_m2": 3.52, "asymmetry": 0.0}, "Si2": {"Vzz_1e21_V_per_m2": 2.39, "asymmetry": 0.33}}}, "ground_state": {"method": "r²SCAN", "program": "dft", "energy_above_hull_meV_per_atom": 10, "magnetic_order": "antiferromagnetic", "kind_of_order_is_decided_in_this_method": false}, "notes_on_the_results": {"notes": ["By Löwdin's projections, Nb's d orbitals hold 4.43 electrons, and dxy + dx²−y² − (dxz + dyz)/2 − dz² is −0.02, with z along the axis of Vzz. These counts move charge from anions to cations, so they compare only between sites with like neighbours, and to about 0.03 electron. A positive imbalance makes Vzz more positive, but uneven p orbitals, which aren't counted, often outweigh it.", "At V, Si1 and Si2, a coarser mesh of k-points may change the gradient by up to a quarter, or by 0.04 × 10²¹ V/m² where it is small.", "The remaining notes are on the crystal's structure and ground state.", "The magnetic order is undecided, since the lowest states are too close to rank with confidence. Only some starts reach its moments, and DFT often gives such a metal moments that the real one lacks, so this one's may not be real."]}, "run_times": {"this_property": ["r²SCAN single point with electric field gradients, 2 runs (16 atoms, spin-polarised): 58 s (360 k-points) and 78 s (1,029 k-points) on 16 vCPUs (AMD EPYC).", "r²SCAN single point (16 atoms, 360 k-points, spin-polarised): 79 s on 16 vCPUs (AMD EPYC).", "Together these used 57 vCPU-minutes."]}}